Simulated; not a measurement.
{"formula": "Y2CuSb", "space_group": "Amm2", "property": "a calculation that gave no result", "of": {"calculation": "magnetocrystalline anisotropy", "settings": {"functional": "r2SCAN", "self-consistent": false}}, "method": {"name": "magnetocrystalline anisotropy, for the crystal as relaxed in r²SCAN", "program": "dft"}, "notes": ["The remaining notes are on the crystal's structure and ground state.", "r²SCAN can give a metal moments that are too large, or that the real one lacks, and can choose the wrong order."], "structure": {"cell": {"a": 4.182, "b": 4.192, "c": 11.229}, "sites": [["Y", "2a", 0, 0, 0], ["Y", "2b", 0.5, 0, 0.2946], ["Cu", "2a", 0, 0, 0.7366], ["Sb", "2b", 0.5, 0, 0.5809]], "relaxed_in": "r²SCAN", "starting_structure": "a calculated one from the Alexandria database"}, "ground_state": {"method": "r²SCAN", "program": "dft", "energy_above_hull_meV_per_atom": 53, "magnetic_order": "antiferromagnetic"}, "notes_on_the_results": {"notes": ["The anisotropy is not settled, since the spins' response to spin–orbit coupling could not be solved."]}, "run_times": {"this_calculation": ["r²SCAN single point with force-theorem magnetic anisotropy, stopped by an error (8 atoms, 200 k-points, spin-polarised): 41 s on 16 vCPUs (AMD EPYC)."]}}